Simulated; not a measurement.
{"formula": "IrO2", "space_group": "P4_2/mnm", "property": "dilute substitutional solute", "of": {"solute": "B", "on_the_site_of": "O"}, "method": {"name": "r²SCAN supercell, relaxed in a fixed cell and corrected for its strain", "program": "dft", "known_error": "In pure non-magnetic metals, plain r²SCAN missed 22 measured heats of solution by 0.13 eV on average and up to 0.5, 32 changes of volume by 0.6 Å³ and up to 3.8, with transition metals' the worst, and 18 bindings with a vacancy by 0.07 eV and up to 0.2, and all three heats at saturation were 0.3 to 0.7 eV too high; no compound was checked."}, "notes": ["One atom of B took the place of one of O in a supercell of 72 atoms that repeats every 9.5 Å, and the atoms were relaxed in the fixed cell.", "No site between the atoms was calculated. Each relaxation kept its starting symmetry, so a lower form with less would have been missed. Zero-point motion and the entropy of vibrations are left out.", "The values leave out spin–orbit coupling."], "values": {"replaces": "O", "heat_of_solution_from_its_element_eV": 2.01, "chemical_potential_of_the_replaced_atom_for_that_heat_from_its_element_eV": -1.42, "heat_of_solution_at_saturation_eV": 6.23, "change_of_volume_Å3_per_solute_atom": 4.6}, "structure": {"cell": {"a": 4.487, "c": 3.162}, "sites": [["Ir", "2a", 0, 0, 0], ["O", "4f", 0.3087, 0.3087, 0]], "relaxed_in": "r²SCAN", "starting_structure": "a measured one from the Crystallography Open Database"}, "ground_state": {"method": "r²SCAN", "program": "dft", "energy_above_hull_meV_per_atom": 0, "magnetic_order": "none"}, "notes_on_the_results": {"notes": ["Its heat of solution on O is 2.01 eV, counted from α-rhombohedral B (space group R-3m). That is for the growth of the host that favours the solute most, with a chemical potential, counted from the element at 0 K, of −1.42 eV for O, in equilibrium with elemental Ir. At saturation the heat on O is 6.23 eV, with chemical potentials, counted from the elements at 0 K, of −4.22 eV for B and −1.42 eV for O, in equilibrium with elemental Ir and solid B₂O₃ from the Materials Project. The higher that is, the less dissolves there. The other elements' sites weren't calculated, and may be cheaper.", "Relaxing moves the nearest atoms: 3 Ir by 0.02 Å inwards on average. By the cell's stress and the host's bulk modulus, each atom of B would swell the crystal by 4.6 Å³, or 43% of a mean atom's volume. For the fixed cell's strain, 0.02 eV has been taken off its energy there. No moment was put on the solute."]}, "run_times": {"this_property": ["Choice of a supercell: 2 s on 16 vCPUs (AMD EPYC).", "r²SCAN single point, 5 runs: from 12 s (6 atoms, 2,160 k-points) to 5.7 min (72 atoms, 180 k-points) on 16 vCPUs (AMD EPYC), summing to 9.0 min.", "r²SCAN relaxation in a fixed cell, 2 runs (72 atoms, 3×3×3 k-mesh): 89 s (6 steps) and 1.9 min (9 steps) on 16 vCPUs (AMD EPYC).", "Together these used 3.3 vCPU-hours.", "Its runs, timed or not, include those on the perfect crystal, but not any shared ones behind its elements' energies and its competing phases."]}}